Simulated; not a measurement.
{"formula": "Y11Ta5O28", "space_group": "C2/m", "property": "band gap and magnetic moments under pressure", "method": {"name": "r²SCAN, from cells of slightly less and more volume with the shape and atoms relaxed, at 0 K", "program": "dft", "known_error": "In our tests of r²SCAN on nine mostly stiff crystals without moments, the gap's dE/d ln V was on average 1.0 eV from the measured one and its dE/dP 7 meV per GPa, though a soft crystal's error per GPa can be many times that, and those tests say nothing of a magnet's slopes."}, "notes": ["The slopes leave out spin–orbit coupling, which can change them.", "The remaining notes are on the crystal's structure and ground state.", "r²SCAN can choose the wrong magnetic order, or give one to a crystal that really has none."], "caution": "Some of these results are doubtful; see the notes after them.", "structure": {"cell": {"a": 24.742, "b": 7.306, "c": 6.386, "beta": 99.92}, "sites": [["Y", "2a", 0, 0, 0], ["Y", "4e", 0.25, 0.25, 0], ["Y", "4h", 0, 0.2463, 0.5], ["Y", "4i", 0.1225, 0, 0.7798], ["Y", "4i", 0.2589, 0, 0.5197], ["Y", "4i", 0.3743, 0, 0.2801], ["Ta", "2b", 0, 0.5, 0], ["Ta", "8j", 0.1279, 0.2345, 0.2568], ["O", "4i", 0.027, 0, 0.7007], ["O", "4i", 0.0963, 0, 0.12], ["O", "4i", 0.2149, 0, 0.8022], ["O", "4i", 0.2849, 0, 0.2058], ["O", "4i", 0.3576, 0, 0.6458], ["O", "4i", 0.4664, 0, 0.2722], ["O", "8j", 0.0456, 0.3004, 0.1419], ["O", "8j", 0.0986, 0.2232, 0.5292], ["O", "8j", 0.144, 0.2736, 0.9648], ["O", "8j", 0.2075, 0.2228, 0.333]], "relaxed_in": "r²SCAN", "starting_structure": "a calculated one from the Materials Project"}, "values": {"gap_slope_with_pressure_meV_per_GPa": 1.6, "gap_slope_with_log_volume_eV": -0.29, "least_direct_gap_slope_with_log_volume_eV": null, "log_moment_slope_with_log_volume": null, "hydrostatic_bulk_modulus_GPa": 180}, "ground_state": {"method": "r²SCAN", "program": "dft", "energy_above_hull_meV_per_atom": 28, "band_gap_eV": 0.73, "band_gap_with_spin_orbit_eV": 0.71, "magnetic_order": "ferromagnetic", "kind_of_order_is_decided_in_this_method": false}, "notes_on_the_results": {"notes": ["With 2% less and more volume (steps of 0.02 in ln V), and the shape and atoms relaxed, in the same magnetic order, the pressure changes by +3.75 and −3.44 GPa, which is a bulk modulus of 180 GPa. Each 1% of volume changes a by 0.34%, b by 0.30% and c by 0.37%, and the angles too.", "The r²SCAN gap changes by +5 meV when squeezed and by −7 meV when stretched, so dE/d ln V is −0.29 eV and dE/dP is 1.6 meV per GPa.", "The least direct gap changes by +51 meV when squeezed and by −81 meV when stretched. Those make no single slope. The squeezed side alone gives a dE/d ln V of −2.57 eV and the stretched side −4.07, and neither counts as a result.", "The moments are too weak for a slope, at 0.048 μB per atom. From the squeezed cell to the stretched one, the integral of the spin density's size is 0.048, 0.048 and 0.048 μB per atom.", "Its elastic constants didn't settle whether the structure is mechanically stable, and these results are for it with its symmetry kept.", "A slope of under 1 eV in the volume is within the method's error, so even its sign is unsure.", "The remaining notes are on the crystal's structure and ground state.", "Another structure of this formula, one from the Materials Project in space group P1, lies 6 meV per atom below the crystal.", "Where a spin is spread over several atoms, as here, the gap in r²SCAN was typically about half of HSE06's in our tests."]}, "run_times": {"this_property": ["r²SCAN relaxation in a fixed cell, 7 runs (44 atoms, 75 k-points, spin-polarised): from 59 s (4 steps) to 2.8 min (6 steps) on 16 vCPUs, summing to 13 min.", "r²SCAN single point with band energies, 3 runs (44 atoms, 75 k-points, bands at 28 k-points, spin-polarised): 39 to 69 s each on 16 vCPUs, summing to 2.9 min.", "Together these used 4.3 vCPU-hours."]}}